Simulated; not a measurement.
{"formula": "AgCdInF6", "space_group": "P4_2nm", "property": "electric field gradients and quadrupole couplings", "method": {"name": "r²SCAN", "program": "dft", "known_error": "In our tests on 74 crystals, 83 quadrupole couplings of various elements lay typically 10% from the measured ones, and within 25% four times in five, though small ones can be far off."}, "notes": ["The gradients are for atoms at rest. Vzz is the tensor's principal value of largest size. A coupling is the size of eQVzz/h, for the isotope's tabulated quadrupole moment Q (Stone, IAEA, INDC(NDS)-0833, 2021). A site's number counts its element's sites in the structure's order.", "Spin–orbit coupling is left out, which can move the gradients at and beside In. In our tests it moved some heavy elements' by next to nothing, and Bi's in Bi₂Se₃ by over half.", "The remaining notes are on the crystal's structure and ground state.", "r²SCAN puts Cu's and Ag's filled d levels too high, so such a compound's gap is typically 1 to 2 eV too narrow, and can close."], "caution": "Some of these results are doubtful; see the notes after them.", "values": {"sites": {"Ag": {"Vzz_1e21_V_per_m2": 3.36, "asymmetry": 0.92}, "Cd": {"Vzz_1e21_V_per_m2": 3.64, "asymmetry": 0.04}, "In": {"Vzz_1e21_V_per_m2": 3.49, "asymmetry": 0.45, "Vzz_axis": "at right angles to c", "isotope": "115In", "quadrupole_coupling_size_MHz": 65.2, "highest_NQR_line_MHz": 10.7}, "F1": {"Vzz_1e21_V_per_m2": -7.24, "asymmetry": 0.78}, "F2": {"Vzz_1e21_V_per_m2": 8.98, "asymmetry": 0.7}, "F3": {"Vzz_1e21_V_per_m2": 9.35, "asymmetry": 0.62}}}, "structure": {"cell": {"a": 5.184, "c": 10.43}, "sites": [["Ag", "2a", 0, 0, 0], ["Cd", "2a", 0, 0, 0.3309], ["In", "2a", 0, 0, 0.666], ["F", "4c", 0.1778, 0.1778, 0.5085], ["F", "4c", 0.1997, 0.1997, 0.8084], ["F", "4c", 0.217, 0.217, 0.1795]], "relaxed_in": "r²SCAN", "starting_structure": "a calculated one from the Alexandria database"}, "ground_state": {"method": "r²SCAN", "program": "dft", "energy_above_hull_meV_per_atom": 33, "magnetic_order": "none"}, "notes_on_the_results": {"notes": ["By Löwdin's projections, In's p orbital along the axis of Vzz holds 0.31 electrons, and the two across it 0.33 each on average. These counts move charge from anions to cations, so they compare only between sites with like neighbours, and to about 0.03 electron. In our tests an imbalance of under 0.2 electron followed the gradient poorly.", "Where the asymmetry is near 1, Vzz's sign and axis say little."]}, "run_times": {"this_property": ["r²SCAN single point with electric field gradients (18 atoms, 150 k-points): 27 s on 4 vCPUs (Intel Xeon).", "r²SCAN single point (18 atoms, 150 k-points): 29 s on 4 vCPUs (Intel Xeon).", "Together these used 3.7 vCPU-minutes."]}}